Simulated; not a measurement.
{"formula": "Sr4Zr4O11", "space_group": "Pm", "property": "spontaneous polarisation and its reversal", "method": {"name": "r²SCAN, with a search for a non-polar structure from which the Berry phase could be followed, at 0 K", "program": "The DFT code, with our own scripts for that search", "known_error": "In our tests on eight crystals a second program repeated the reference's energy within about 4 meV per atom, but those references all had sound paths to their crystals, and lay less than 200 meV per atom above them."}, "notes": ["The reference was relaxed with its symmetry held, and is given with its own axes, origin and order of sites.", "The search went on to far references, which take a large shear, or a shift of over 1.2 Å for some atom or 0.56 Å as a root mean square."], "caution": "The crystal's structure or ground state is in some doubt; see the notes after the results.", "structure": {"cell": {"a": 5.8, "b": 8.219, "c": 5.841, "beta": 90.09}, "sites": [["Sr", "1a", 0, 0, 0], ["Sr", "1a", 0.4911, 0, 0.5046], ["Sr", "1b", 0.4974, 0.5, 0.4575], ["Sr", "1b", 0.9775, 0.5, 0.942], ["Zr", "2c", 0.4949, 0.2492, 0.9752], ["Zr", "2c", 0.9938, 0.2507, 0.4728], ["O", "1a", 0.5713, 0, 0.9492], ["O", "1a", 0.9277, 0, 0.4508], ["O", "1b", 0.0622, 0.5, 0.492], ["O", "2c", 0.2116, 0.2134, 0.7583], ["O", "2c", 0.2835, 0.2164, 0.2567], ["O", "2c", 0.7112, 0.2834, 0.6877], ["O", "2c", 0.7797, 0.2866, 0.1867]], "relaxed_in": "r²SCAN", "starting_structure": "a calculated one from the Open Quantum Materials Database"}, "values": {"spontaneous_polarisation_μC_per_cm2": null, "switching_barrier_upper_bound_meV_per_atom": null, "polar_well_depth_upper_bound_meV_per_atom": 11.2, "ideal_switching_field_upper_bound_MV_per_cm": null, "reference_energy_above_the_crystal_meV_per_atom": 11.2, "reference_structure": {"space_group": "P4/m", "cell": {"a": 5.788, "c": 8.34}, "sites": [["Sr", "2e", 0, 0.5, 0], ["Sr", "2f", 0, 0.5, 0.5], ["Zr", "2g", 0, 0, 0.251], ["Zr", "2h", 0.5, 0.5, 0.2511], ["O", "1a", 0, 0, 0], ["O", "1b", 0, 0, 0.5], ["O", "1c", 0.5, 0.5, 0], ["O", "8l", 0.1986, 0.3034, 0.2507]]}}, "ground_state": {"method": "r²SCAN", "program": "dft", "energy_above_hull_meV_per_atom": 57, "magnetic_order": "none"}, "notes_on_the_results": {"notes": ["No polarisation or barrier is given. The reference is a non-polar structure halfway to the reversed crystal, but it has no gap, or one under 0.15 eV, in r²SCAN (whose gaps are usually too narrow). Each atom is taken straight to a nearby place of its kind in the reversed copy, so routes on which a group turns far, and most on which layers slide, aren't tried.", "Another reference, in space group C2/m, lies 165 meV per atom above the crystal. It gives no polarisation, since it has no gap, or one under 0.15 eV, in r²SCAN (whose gaps are usually too narrow).", "A far one, in space group Cmmm, lies 156 meV per atom above the crystal. It gives no polarisation, since it has no gap, or one under 0.15 eV, in r²SCAN (whose gaps are usually too narrow).", "The remaining notes are on the crystal's structure and ground state.", "In r²SCAN, a gap as narrow as this crystal's is often half the real one, or less."]}, "run_times": {"this_property": ["r²SCAN relaxation, 9 runs (19 atoms): from 14 s (72 k-points, 6 steps) to 35 s (288 k-points, 4 steps) on 16 vCPUs (AMD EPYC), summing to 3.2 min."]}}